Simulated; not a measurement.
{"formula": "Zr2SbS", "space_group": "R3m", "property": "Bader charges", "method": {"name": "r²SCAN, with Bader's analysis of the density", "program": "our DFT code", "known_error": "In our tests on over 100 crystals, our DFT code's and VASP's mean charges of an element differed by 0.01 e in the median, and by about 0.3 e at most, in perchlorates, where our DFT code's match a calculation with all the electrons."}, "notes": ["Sites are numbered by element in the order of the structure's list, and are given only where an element's atoms differ by 0.05 e or more.", "A Bader charge is not an oxidation state: in a salt it's usually smaller, and in an alloy it also counts how the atoms share the space.", "Our own script averages the atoms' charges, and gives any maximum of the density on a bond between two like atoms of a non-metal or metalloid to those atoms.", "Electrons between the atoms, as in an electride, count as an atom's unless the density has a maximum there.", "The values leave out spin–orbit coupling."], "structure": {"cell": {"a": 3.785, "c": 20.217}, "sites": [["Zr", "3a", 0, 0, 0], ["Zr", "3a", 0, 0, 0.1982], ["Sb", "3a", 0, 0, 0.4313], ["S", "3a", 0, 0, 0.5999]], "relaxed_in": "r²SCAN", "starting_structure": "a calculated one from the Alexandria database"}, "values": {"mean_charges_e": {"Zr": 1.51, "Sb": -1.25, "S": -1.76}, "charges_of_unlike_sites_e": {"Zr1": 1.54, "Zr2": 1.47}, "mean_basin_volumes_Å3": {"Zr": 15.3, "Sb": 31.1, "S": 21.9}}, "ground_state": {"method": "r²SCAN", "program": "our DFT code", "energy_above_hull_meV_per_atom": 114, "magnetic_order": "none"}, "run_times": {"this_property": ["Our DFT code, r²SCAN single point with Bader charges (4 atoms, 2,916 k-points): 17 s on 4 vCPUs (AMD EPYC)."]}}